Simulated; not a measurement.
{"formula": "C7H7BrO", "space_group": "P2_1", "property": "band gap under pressure", "method": {"name": "r²SCAN+rVV10, from cells of slightly less and more volume with the shape and atoms relaxed, at 0 K", "program": "dft", "known_error": "In our tests of r²SCAN on nine mostly stiff crystals without moments, the gap's dE/d ln V was on average 1.0 eV from the measured one and its dE/dP 7 meV per GPa, though a soft crystal's error per GPa can be many times that."}, "notes": ["Its molecules, chains or layers are only weakly bound to one another, so the modulus, and any slope per GPa, is rough.", "The remaining notes are on the crystal's structure and ground state.", "In a crystal of molecules, the gap in r²SCAN+rVV10 was typically 35 to 45% narrower than by G₀W₀ in our tests."], "structure": {"cell": {"a": 5.969, "b": 4.731, "c": 12.087, "beta": 101}, "sites": [["C", "2a", 0.0145, 0, 0.1565], ["C", "2a", 0.0384, 0.7115, 0.6346], ["C", "2a", 0.1453, 0.2913, 0.3177], ["C", "2a", 0.1702, 0.4122, 0.7966], ["C", "2a", 0.1733, 0.1907, 0.2133], ["C", "2a", 0.1957, 0.5221, 0.6928], ["C", "2a", 0.3388, 0.1975, 0.854], ["H", "2a", 0.0349, 0.9202, 0.0748], ["H", "2a", 0.0602, 0.796, 0.554], ["H", "2a", 0.268, -0.0152, 0.8377], ["H", "2a", 0.3164, 0.257, 0.1764], ["H", "2a", 0.3413, 0.4607, 0.6566], ["H", "2a", 0.4943, 0.2091, 0.8184], ["H", "2a", 0.4655, 0.4137, 0.9895], ["O", "2a", 0.3917, 0.2276, 0.9736], ["Br", "2a", 0.3614, 0.5459, 0.4]], "relaxed_in": "r²SCAN+rVV10", "starting_structure": "a measured one from the Crystallography Open Database"}, "values": {"gap_slope_with_pressure_meV_per_GPa": -144, "gap_slope_with_log_volume_eV": 1.82, "least_direct_gap_slope_with_log_volume_eV": 1.04, "hydrostatic_bulk_modulus_GPa": 12.7}, "ground_state": {"method": "r²SCAN+rVV10", "program": "dft", "energy_above_hull_meV_per_atom": 193, "band_gap_eV": 3.73, "magnetic_order": "none"}, "notes_on_the_results": {"notes": ["With 2% less and more volume (steps of 0.02 in ln V), and the shape and atoms relaxed, the pressure changes by +0.28 and −0.23 GPa, which is a bulk modulus of 12.7 GPa. Each 1% of volume changes a by 0.43%, b by 0.20% and c by 0.40%, and the angles too.", "The r²SCAN+rVV10 gap changes by −37 meV when squeezed and by +36 meV when stretched, so dE/d ln V is 1.82 eV and dE/dP is −143.9 meV per GPa.", "The least direct gap changes by −21 meV when squeezed and by +21 meV when stretched, so its dE/d ln V is 1.04 eV and its dE/dP is −82.2 meV per GPa.", "The remaining notes are on the crystal's structure and ground state.", "Its volume ends 6% smaller than in the measured structure from which it began. The calculation leaves out thermal and zero-point expansion."]}, "run_times": {"this_property": ["r²SCAN+rVV10 relaxation in a fixed cell, 7 runs (32 atoms, 120 k-points): from 15 s (1 step) to 2.0 min (9 steps) on 16 vCPUs (Intel Xeon), summing to 6.8 min.", "r²SCAN+rVV10 single point with band energies, 3 runs (32 atoms, 32 k-points, bands at 58 k-points): 12 to 16 s each on 16 vCPUs (Intel Xeon), summing to 41 s.", "Together these used 2.0 vCPU-hours."]}}